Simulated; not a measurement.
{"material": "amorphous SiO₂/largely crystalline HfO₂ with an oxide layer of 75% Mo and 25% Dy", "family": "dipole layers between amorphous silica and largely crystalline hafnia", "design": {"dopant": "Mo", "codopant": "Dy", "share": 25}, "added_cations_1e14_per_cm2": {"Dy": 1.81, "Mo": 5.44}, "method": "Learned potentials made this structure. NEP89 quenched the two films, and PET-MAD relaxed them, and then, with every mass set to 25 u, melted the middle of the stack at 5000 K, held it at 3200 K for 4.5 ps, cooled it to 1400 K in 9 ps and then to 100 K, and relaxed it. r²SCAN in our DFT code at 500 eV (PAW, Γ point, dipole correction) then relaxed it for up to 12 steps, towards 0.12 eV/Å. Atoms tagged 0 stayed where the potentials put them, and those tagged 2 moved as one body. The undoped stacks' and crystalline oxides' values were calculated beforehand in our DFT code, with the same PAW files. A threshold shift is the vacuum step of a blank, which is the same stack with a layer of HfO₂, less this stack's. The learned potential is poor for open 4f shells, so it melted Y in place of Dy, and only the DFT relaxation tells the two apart. There Dy is trivalent, with its 4f electrons held in the core, so their levels are left out of the gap.", "check_against_measurements": "This method missed its check: for six elements, differences between mean shifts were 0.32 V off, where 0.25 was allowed and predicting no change gives 0.44. That supports a large change's direction, and not its size. The other quantities are unchecked. Measured with Dy alone, in other stacks: about −0.25 V from a 1 nm cap, of which an unknown share reached the interface (Van Elshocht et al., Journal of Vacuum Science and Technology B 27, 209, 2009). No measured shift was compared for Mo.", "limits": "There is no silicon channel, gate metal or fixed charge, and the layer was put at the interface by hand. The potentials have no explicit long-range electrostatics. PET-MAD's energies favour large dipoles more than r²SCAN's do, so it probably exaggerates differences between layers. The slab's free faces can set its gap. The melt's height is fixed by an assumed volume for each oxide, which the added thickness mostly repeats.", "note": "This is one small glass. Its step scatters from glass to glass by 0.6 to 1.2 V, depending on the layer, so only the mean of many is a prediction. A state's shares are as our DFT code divides it among the atoms, and another division would give other shares.", "caution": "Some of these results are doubtful; see the notes after them.", "zero_of_the_shifts": "The blank only adds HfO₂ to HfO₂, which should shift nothing, yet its vacuum step lies 0.26 ± 0.05 V from that of the stack with no layer, for an unknown cause. So the zero of these shifts is unsure by about that much, and those from the blank were mostly more negative than the measured ones. This layer's mean shift is negative from the blank and positive from the stack with no layer, so the calculation doesn't show which way it moves a threshold.", "threshold_shift_of_all_cells_V": {"mean": -0.153, "standard_error": 0.077, "cells": 123, "mean_from_the_stack_with_no_layer": 0.105}, "r2SCAN": {"vacuum_step_hafnia_less_silica_eV": -1.765, "slab_gap_eV": 2.312, "highest_filled_state_shares": {"O": 0.96, "Si": 0.0, "Hf": 0.03, "Mo": 0.0, "Dy": 0.0}, "lowest_empty_state_shares": {"O": 0.36, "Si": 0.0, "Hf": 0.03, "Mo": 0.6, "Dy": 0.01}, "threshold_shift_V": 0.07, "largest_force_left_eV_per_angstrom": 0.082, "dopants": {"Dy": {"effective_coordination_number": 5.67, "oxygen_bond_angstrom": 2.253, "share_of_its_oxygens_on_Si": 0.17, "share_of_its_oxygens_on_Hf": 0.58}, "Mo": {"effective_coordination_number": 4.14, "oxygen_bond_angstrom": 1.802, "share_of_its_oxygens_on_Si": 0.2, "share_of_its_oxygens_on_Hf": 0.48}}, "Si_O_Si_bridges": 44, "oxygens_on_one_Si": 8, "O_O_bonds": 0}, "structure_from_the_learned_potentials": {"cell_angstrom": [10.5, 10.5, 30.0], "elements": "O O O O O Si Si O O O O O O O Si O O Si O O O Si Si Si Si O O Si O O O Si O Si O O O O O O O Si O O O Si O Si O O Si Si O O Si O Si O O Si Si O O O Si O Si O O Si O Si O O O O Hf Hf O Hf Hf O O O O O O O O Hf O O Hf Hf O Hf O Hf Hf O O O Hf O Hf Hf O Hf O Hf O O O O Hf O Hf Hf O Hf O Hf O Hf O O O O O O O O O O O O O O O Hf Hf Hf O O O O O Mo O Dy O O Mo O Mo O O Mo O O O Mo O Mo Dy O O O O O O O O", "tags": "00010000110000011110000101110100111110010010011010111110110100111001111021121221221111122221212221111121122211212212122211121112221211222121211211111111111111111111111111111", "positions_angstrom": [[8.595, 2.858, 5.018], [7.49, 2.323, 7.328], [4.572, 2.184, 7.613], [4.336, 6.838, 11.6], [8.938, 7.068, 8.27], [7.246, 3.088, 5.919], [4.482, 1.883, 6.024], [7.182, 4.684, 6.202], [7.94, 3.054, 11.338], [4.549, 0.018, 9.502], [0.291, 10.341, 7.683], [3.583, 8.041, 5.566], [9.866, 8.601, 5.977], [5.073, 6.066, 6.131], [10.054, 2.414, 5.62], [10.044, 4.747, 11.392], [2.081, 5.401, 11.85], [4.136, 1.583, 9.069], [2.529, 1.137, 9.014], [5.875, 2.416, 5.34], [7.478, 7.368, 6.168], [3.532, 6.531, 6.17], [8.811, 2.454, 8.251], [4.863, 7.757, 12.822], [6.568, 6.095, 6.705], [8.89, 3.799, 9.116], [3.614, 8.578, 13.416], [4.515, 2.711, 11.885], [2.935, 6.519, 7.691], [3.499, 5.063, 9.72], [10.207, 0.818, 5.282], [3.209, 9.513, 6.154], [4.525, 4.33, 12.081], [0.696, 8.894, 10.957], [0.61, 9.776, 12.334], [9.576, 4.516, 16.161], [9.011, 1.152, 9.177], [2.65, 5.409, 5.357], [6.499, 6.269, 8.326], [4.597, 2.543, 10.257], [4.184, 0.282, 5.779], [2.167, 3.931, 5.898], [0.995, 5.656, 9.419], [8.343, 9.506, 7.795], [10.048, 2.59, 7.231], [7.67, 6.838, 9.338], [5.872, 2.088, 12.524], [9.527, 10.202, 8.693], [7.853, 5.7, 10.48], [0.786, 3.398, 5.194], [3.623, 5.411, 11.306], [3.448, 9.431, 14.799], [10.007, 9.391, 9.982], [2.13, 9.175, 10.229], [0.739, 5.787, 11.027], [2.064, 4.099, 7.532], [2.992, 10.048, 9.173], [6.888, 4.589, 14.991], [1.741, 9.798, 5.558], [8.673, 4.307, 10.625], [8.673, 8.107, 7.001], [3.147, 9.31, 7.756], [0.423, 7.349, 11.303], [6.021, 8.742, 12.309], [7.301, 9.237, 11.451], [3.262, 2.797, 5.493], [2.335, 5.307, 8.603], [7.39, 8.221, 10.166], [7.137, 0.324, 11.025], [7.3, 1.679, 11.929], [8.603, 9.278, 12.447], [0.245, 10.005, 6.093], [3.774, 2.673, 24.915], [1.849, 1.133, 19.872], [5.133, 6.461, 16.938], [1.332, 2.673, 24.976], [6.182, 9.638, 19.493], [2.482, 4.422, 24.55], [8.982, 7.922, 22.961], [8.859, 4.348, 20.912], [10.393, 6.171, 23.451], [9.022, 9.677, 24.911], [4.972, 6.319, 21.257], [10.124, 2.588, 21.295], [2.352, 6.25, 21.23], [1.977, 3.704, 20.155], [10.137, 7.982, 19.472], [9.022, 2.676, 24.914], [6.58, 2.674, 24.968], [2.481, 0.922, 24.549], [6.262, 0.924, 23.15], [7.641, 5.871, 20.42], [7.728, 4.424, 24.542], [8.712, 0.888, 20.854], [1.332, 9.67, 24.974], [10.395, 2.674, 23.445], [8.984, 0.93, 22.958], [5.978, 2.419, 19.581], [0.861, 9.674, 19.675], [7.64, 9.555, 21.034], [1.451, 6.198, 17.159], [4.918, 9.599, 21.245], [2.481, 7.921, 24.551], [3.363, 8.425, 16.054], [7.741, 3.476, 16.504], [5.143, 6.174, 23.441], [6.257, 4.424, 23.151], [7.728, 7.923, 24.543], [2.165, 8.108, 19.09], [3.521, 0.734, 20.927], [3.734, 0.924, 22.964], [7.541, 2.8, 20.88], [6.581, 6.175, 24.967], [3.774, 9.676, 24.921], [8.637, 7.763, 20.737], [3.733, 7.928, 22.964], [3.526, 7.838, 20.816], [7.731, 0.924, 24.541], [1.01, 0.923, 23.16], [10.397, 9.672, 23.444], [10.032, 6.091, 21.323], [6.14, 6.189, 18.972], [5.879, 10.311, 17.378], [5.144, 2.674, 23.442], [8.343, 1.227, 13.111], [6.32, 2.61, 17.618], [10.157, 9.846, 21.299], [1.008, 4.425, 23.164], [1.334, 6.172, 24.982], [3.777, 6.174, 24.918], [2.36, 9.533, 21.099], [6.582, 9.675, 24.969], [4.738, 7.992, 19.054], [5.433, 4.369, 19.569], [8.979, 4.43, 22.959], [3.73, 4.428, 22.961], [9.022, 6.173, 24.923], [8.479, 9.713, 17.598], [1.01, 7.918, 23.162], [3.295, 7.252, 17.62], [5.143, 9.675, 23.445], [3.752, 4.689, 20.758], [4.534, 2.641, 21.241], [6.259, 7.925, 23.152], [6.903, 1.826, 15.33], [9.174, 1.896, 16.76], [4.707, 0.818, 19.371], [5.535, 1.006, 16.116], [7.206, 5.223, 17.489], [2.372, 2.05, 14.501], [9.645, 10.036, 15.104], [2.26, 10.466, 14.793], [6.387, 6.219, 15.578], [3.361, 5.723, 18.98], [0.746, 2.651, 19.321], [0.753, 10.101, 17.552], [3.264, 2.089, 12.624], [0.608, 5.334, 15.728], [5.458, 6.827, 14.08], [1.188, 2.706, 17.688], [10.017, 4.171, 19.23], [9.68, 0.183, 16.944], [7.28, 0.844, 19.416], [9.773, 0.079, 13.382], [0.967, 6.102, 19.544], [1.71, 4.15, 15.03], [0.275, 1.488, 13.622], [4.908, 10.283, 14.878], [7.251, 7.922, 19.169], [7.672, 7.282, 15.673], [0.296, 6.49, 14.54], [4.06, 1.977, 16.135], [9.972, 1.023, 19.189]]}, "structure_after_r2SCAN": {"cell_angstrom": [10.5, 10.5, 30.0], "elements": "O O O O O Si Si O O O O O O O Si O O Si O O O Si Si Si Si O O Si O O O Si O Si O O O O O O O Si O O O Si O Si O O Si Si O O Si O Si O O Si Si O O O Si O Si O O Si O Si O O O O Hf Hf O Hf Hf O O O O O O O O Hf O O Hf Hf O Hf O Hf Hf O O O Hf O Hf Hf O Hf O Hf O O O O Hf O Hf Hf O Hf O Hf O Hf O O O O O O O O O O O O O O O Hf Hf Hf O O O O O Mo O Dy O O Mo O Mo O O Mo O O O Mo O Mo Dy O O O O O O O O", "tags": "00010000110000011110000101110100111110010010011010111110110100111001111021121221221111122221212221111121122211212212122211121112221211222121211211111111111111111111111111111", "positions_angstrom": [[8.595, 2.858, 5.018], [7.49, 2.323, 7.328], [4.572, 2.184, 7.613], [4.394, 6.753, 11.513], [8.938, 7.068, 8.27], [7.246, 3.088, 5.919], [4.482, 1.883, 6.024], [7.182, 4.684, 6.202], [7.92, 3.04, 11.339], [4.541, 0.008, 9.497], [0.291, 10.341, 7.683], [3.583, 8.041, 5.566], [9.866, 8.601, 5.977], [5.073, 6.066, 6.131], [10.054, 2.414, 5.62], [10.046, 4.716, 11.382], [2.076, 5.407, 11.838], [4.132, 1.57, 9.057], [2.524, 1.13, 9.011], [5.875, 2.416, 5.34], [7.478, 7.368, 6.168], [3.532, 6.531, 6.17], [8.811, 2.454, 8.251], [4.826, 7.688, 12.755], [6.568, 6.095, 6.705], [8.877, 3.796, 9.116], [3.483, 8.412, 13.281], [4.479, 2.646, 11.863], [2.935, 6.519, 7.691], [3.485, 5.0, 9.708], [10.207, 0.818, 5.282], [3.209, 9.513, 6.154], [4.443, 4.255, 12.109], [0.681, 8.863, 10.929], [0.573, 9.731, 12.302], [9.343, 4.304, 16.061], [9.017, 1.153, 9.181], [2.65, 5.409, 5.357], [6.499, 6.269, 8.326], [4.602, 2.53, 10.237], [4.184, 0.282, 5.779], [2.167, 3.931, 5.898], [0.995, 5.66, 9.414], [8.343, 9.506, 7.795], [10.048, 2.59, 7.231], [7.668, 6.829, 9.334], [5.843, 2.058, 12.505], [9.527, 10.202, 8.693], [7.865, 5.698, 10.481], [0.786, 3.398, 5.194], [3.612, 5.355, 11.287], [3.22, 9.252, 14.654], [9.992, 9.366, 9.964], [2.118, 9.151, 10.209], [0.727, 5.77, 11.018], [2.064, 4.099, 7.532], [2.985, 10.042, 9.17], [6.739, 4.421, 14.818], [1.741, 9.798, 5.558], [8.662, 4.292, 10.628], [8.673, 8.107, 7.001], [3.147, 9.31, 7.756], [0.393, 7.326, 11.292], [5.957, 8.732, 12.288], [7.237, 9.226, 11.42], [3.262, 2.797, 5.493], [2.335, 5.307, 8.603], [7.345, 8.208, 10.147], [7.091, 0.311, 10.989], [7.27, 1.657, 11.911], [8.55, 9.245, 12.398], [0.245, 10.005, 6.093], [3.501, 2.389, 24.743], [1.569, 0.904, 19.79], [4.961, 6.405, 16.768], [1.059, 2.388, 24.804], [5.932, 9.361, 19.318], [2.208, 4.138, 24.378], [8.709, 7.637, 22.789], [8.576, 4.068, 20.744], [10.12, 5.887, 23.279], [8.749, 9.393, 24.739], [4.733, 6.054, 21.094], [9.892, 2.32, 21.113], [2.115, 5.94, 20.999], [1.767, 3.517, 19.836], [9.855, 7.702, 19.319], [8.749, 2.392, 24.742], [6.307, 2.39, 24.796], [2.208, 0.637, 24.377], [5.988, 0.64, 22.978], [7.367, 5.569, 20.228], [7.454, 4.139, 24.37], [8.466, 0.601, 20.688], [1.059, 9.386, 24.802], [10.122, 2.389, 23.273], [8.711, 0.646, 22.786], [5.738, 2.123, 19.426], [0.614, 9.377, 19.524], [7.403, 9.256, 20.847], [1.263, 5.901, 17.054], [4.669, 9.336, 21.096], [2.208, 7.636, 24.379], [3.053, 8.237, 15.895], [7.496, 3.24, 16.321], [4.87, 5.89, 23.269], [5.984, 4.14, 22.979], [7.455, 7.639, 24.371], [1.877, 7.773, 18.94], [3.269, 0.454, 20.76], [3.461, 0.64, 22.792], [7.297, 2.5, 20.74], [6.308, 5.89, 24.795], [3.501, 9.392, 24.749], [8.34, 7.444, 20.552], [3.46, 7.644, 22.792], [3.276, 7.559, 20.641], [7.458, 0.64, 24.369], [0.736, 0.639, 22.988], [10.124, 9.387, 23.272], [9.763, 5.796, 21.144], [5.752, 5.919, 18.799], [5.699, 10.068, 17.235], [4.87, 2.389, 23.27], [8.274, 1.172, 13.1], [6.104, 2.349, 17.473], [9.918, 9.596, 21.135], [0.734, 4.14, 22.992], [1.061, 5.887, 24.81], [3.504, 5.89, 24.746], [2.112, 9.246, 20.916], [6.309, 9.39, 24.797], [4.436, 7.862, 18.885], [5.254, 4.058, 19.471], [8.706, 4.146, 22.787], [3.457, 4.144, 22.789], [8.749, 5.889, 24.75], [8.312, 9.467, 17.455], [0.736, 7.634, 22.99], [3.063, 7.053, 17.437], [4.87, 9.39, 23.273], [3.535, 4.397, 20.585], [4.259, 2.353, 21.078], [5.986, 7.641, 22.98], [6.652, 1.631, 15.17], [8.89, 1.679, 16.658], [4.448, 0.547, 19.201], [5.323, 0.803, 16.016], [6.879, 4.969, 17.301], [2.25, 1.896, 14.376], [9.573, 9.937, 15.032], [2.048, 10.304, 14.632], [6.296, 6.045, 15.484], [3.415, 5.54, 18.8], [0.487, 2.391, 19.157], [0.578, 9.859, 17.458], [3.229, 1.955, 12.544], [0.376, 5.105, 15.604], [5.408, 6.768, 14.008], [0.899, 2.33, 17.517], [9.751, 3.882, 19.049], [9.498, -0.004, 16.882], [7.042, 0.562, 19.264], [9.724, 0.024, 13.325], [0.686, 5.829, 19.375], [1.494, 3.942, 14.909], [0.184, 1.471, 13.515], [4.67, 10.087, 14.793], [6.941, 7.612, 18.999], [7.641, 7.028, 15.62], [0.076, 6.271, 14.426], [3.84, 1.765, 16.064], [9.714, 0.758, 19.006]]}, "notes_on_the_results": {"known_limit": "Where our DFT code holds a lanthanide's 4f shell in the core, it uses pslibrary's PAW files with an added f projector. That projector was set by agreement with VASP, so a repeat in VASP isn't wholly independent. "}, "run_times": ["melt and quench of 2 cells with the learned potential PET-MAD, 64 runs (173 atoms): 3,286 to 8,444 s each on 4 vCPUs (AMD EPYC, Intel Xeon).", "r²SCAN relaxation in our DFT code, 126 runs (173 atoms): 131 to 970 s each on 16 vCPUs (AMD EPYC, Intel Xeon).", "HSE06 single point in our DFT code, 4 runs (173 atoms): 811 to 1,374 s each on 16 vCPUs (AMD EPYC, Intel Xeon)."]}